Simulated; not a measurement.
{"formula": "ScPt2Sn", "space_group": "Fm-3m", "property": "surface energy and work function", "of": {"face": "(1 0 0)", "termination": "half a plane of Pt, with ScSn at 1.64 Å beneath it as cut"}, "method": {"name": "r²SCAN on a slab", "program": "dft", "known_error": "In our r²SCAN tests, work functions were 0.2 eV too low on average and up to 0.7 (37 faces of 16 crystals), and five elements' mean surface energies within 21% of measurement; compounds' are untested."}, "notes": ["The surface stress is rough: in our test on one face of a metal, it went from 0.8 to 1.9 N/m with the mesh and the thickness.", "The cut leaves half of one plane on each side, and a face that ends in a whole plane can have very different values.", "The cut breaks 27.8 Pt–Pt (3.28 Å), 18.5 Pt–Sn (2.84 Å), 18.5 Sc–Pt (2.84 Å) and 9.3 Sc–Sn (3.28 Å) bonds per nm², for the two new faces together.", "The slab is bare and stoichiometric. A learned potential (PET-OMat) chose its cut and starting positions, from which r²SCAN relaxed it, with its middle held. A reconstruction may have been missed, and no other thickness was tried.", "The values leave out spin–orbit coupling.", "The remaining notes are on the crystal's structure and ground state.", "A real form can lie above another if it is made at high pressure or temperature. DFT can also misrank two forms, as r²SCAN puts rutile above anatase, and hcp Co above bcc."], "caution": "The crystal's structure or ground state is in some doubt; see the notes after the results.", "structure": {"cell": {"a": 6.569}, "sites": [["Sc", "4a", 0, 0, 0], ["Pt", "8c", 0.25, 0.25, 0.25], ["Sn", "4b", 0.5, 0.5, 0.5]], "relaxed_in": "r²SCAN", "starting_structure": "a measured one from the Crystallography Open Database", "slab": {"atoms": 20, "thickness_A": 16.4, "surface_cell": {"a": 4.65, "b": 4.65, "gamma": 90.0}}}, "values": {"surface_energy_J_per_m2": 1.27, "work_function_eV": 4.51, "tensile_surface_stress_averaged_over_directions_N_per_m": 1.5, "outer_atoms_move_out_from_slab_middle_A": {"Pt": -0.25}}, "ground_state": {"method": "r²SCAN", "program": "dft", "energy_above_hull_meV_per_atom": 97, "magnetic_order": "none"}, "notes_on_the_results": {"notes": ["The remaining notes are on the crystal's structure and ground state.", "Another structure of this formula, one built by analogy with a form of YPt₂Sn, in space group P6_3/mmc, lies 81 meV per atom below the crystal."]}, "run_times": {"this_property": ["The learned potential PET-OMat, first guess at the structure, which DFT may not use (4 atoms): 8 s on 4 vCPUs (AMD EPYC).", "The learned potential PET-OMat, screening and relaxations of candidate slabs, 3 runs (at most 112 atoms): from 51 s (1 face) to 1.9 min (8 faces) on 16 vCPUs (AMD EPYC), summing to 3.6 min.", "r²SCAN relaxation in a fixed cell, 3 runs (cell with vacuum): from 28 s (20 atoms, 64 k-points, 6 steps) to 41 s (32 atoms, 40 k-points, 6 steps) on 16 vCPUs (AMD EPYC), summing to 99 s.", "r²SCAN single point, 4 runs: from 29 s (32 atoms, 84 k-points, cell with vacuum) to 33 s (28 atoms, 108 k-points, cell with vacuum) on 16 vCPUs (AMD EPYC), summing to 2.0 min.", "r²SCAN single point, 2 runs (4 atoms): 28 s (2,880 k-points) and 62 s (3,024 k-points) on 4 vCPUs (AMD EPYC).", "Together these used 2.1 vCPU-hours.", "These runs were for 3 cuts of its faces together."]}}